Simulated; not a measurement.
{"formula": "Co3IrGa4", "space_group": "I4/mmm", "property": "plasma frequency and Fermi velocity", "method": {"name": "r²SCAN", "program": "The DFT code and BoltzTraP2 26.3.1", "known_error": "In our tests on 28 metals, its plasma frequencies missed the measured ones by 13% in the median and were mostly too high, most of all in the magnets Fe and FeSn, at 1.7 and 2.6 times the measured."}, "notes": ["BoltzTraP2 interpolated the bands from 187 irreducible k-points. The sums over the Fermi surface are at 300 K, without spin–orbit coupling. The plasma frequency is Drude's, unscreened. All electrons are taken to have one mean free path λ, which isn't calculated. Correlations that make electrons heavier are left out.", "These are the figures of the magnetic order that is given, and can change much with that order.", "The remaining notes are on the crystal's structure and ground state.", "r²SCAN puts the magnetic metals Cr, Fe and Co too low in energy beside many of their compounds, so one that has been made can seem unstable, most of all where that element is among its competing phases.", "r²SCAN can give a metal moments that are too large, or that the real one lacks, and can choose the wrong order."], "caution": "The crystal's structure or ground state is in some doubt; see the notes after the results.", "values": {"plasma_frequency_eV": 4.63, "rms_fermi_velocity_1e5_m_per_s": 6.13, "resistivity_times_mean_free_path_1e-16_ohm_m2": 15.3, "lowest_plasma_frequency_eV": 3.84, "highest_plasma_frequency_eV": 4.98, "resistivity_times_mean_free_path_along_best_axis_1e-16_ohm_m2": 13.0, "resistivity_times_mean_free_path_along_worst_axis_1e-16_ohm_m2": 24.0, "spin_polarisation_of_current_percent": 17}, "structure": {"cell": {"a": 4.145, "c": 11.49}, "sites": [["Co", "2a", 0, 0, 0], ["Co", "4e", 0, 0, 0.249], ["Ir", "2b", 0, 0, 0.5], ["Ga", "8g", 0, 0.5, 0.1307]], "relaxed_in": "r²SCAN", "starting_structure": "a calculated one from the Alexandria database"}, "ground_state": {"method": "r²SCAN", "program": "dft", "energy_above_hull_meV_per_atom": 33, "magnetic_order": "ferrimagnetic", "kind_of_order_is_decided_in_this_method": false}, "notes_on_the_results": {"notes": ["The plasma frequency is 4.98 eV in the ab plane and 3.84 along c, with a root mean square of 4.63.", "The resistivity times λ is 13.0 × 10⁻¹⁶ Ω m² in the ab plane and 24.0 along c, with a harmonic mean of 15.3.", "The mean plasma frequency is 3.55 eV for the majority spin and 2.98 eV for the minority spin, which add in squares. In these sums the two spins have 0.12 and 0.15 states per eV and atom, with root-mean-square velocities of 6.93 and 5.36 × 10⁵ m/s. With one relaxation time, the current's spin polarisation is 17%, in favour of the majority spin.", "The remaining notes are on the crystal's structure and ground state.", "The magnetic order is undecided, since the lowest states are too close to rank with confidence."]}, "run_times": {"this_property": ["r²SCAN single point with band energies, 3 runs (8 atoms, 864 k-points, spin-polarised): from 10 s (bands at 87 k-points) to 20 s (bands at 320 k-points) on 16 vCPUs, summing to 50 s.", "BoltzTraP2, band interpolation and Boltzmann transport, 2 runs (8 atoms, 10 bands): 15 s (87 irreducible k-points) and 17 s (187 irreducible k-points) on 4 vCPUs (AMD EPYC).", "Together these used 15 vCPU-minutes."]}}